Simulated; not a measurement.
{"formula": "Hf2Co2PdAl5", "space_group": "P4/mbm", "property": "Bader charges", "method": {"name": "r²SCAN, with Bader's analysis of the density", "program": "our DFT code", "known_error": "In our tests on over 100 crystals, our DFT code's and VASP's mean charges of an element differed by 0.01 e in the median, and by about 0.3 e at most, in perchlorates, where our DFT code's match a calculation with all the electrons."}, "notes": ["Sites are numbered by element in the order of the structure's list, and are given only where an element's atoms differ by 0.05 e or more.", "A Bader charge is not an oxidation state: in a salt it's usually smaller, and in an alloy it also counts how the atoms share the space.", "Our own script averages the atoms' charges, and gives any maximum of the density on a bond between two like atoms of a non-metal or metalloid to those atoms.", "Electrons between the atoms, as in an electride, count as an atom's unless the density has a maximum there.", "The values leave out spin–orbit coupling.", "The remaining notes are on the crystal's structure and ground state.", "r²SCAN puts the magnetic metals Cr, Fe and Co too low in energy beside many of their compounds, so one that has been made can seem unstable, most of all where that element is among its competing phases."], "structure": {"cell": {"a": 8.788, "c": 3.914}, "sites": [["Hf", "4g", 0.1765, 0.6765, 0], ["Co", "4g", 0.385, 0.885, 0], ["Pd", "2a", 0, 0, 0], ["Al", "2c", 0, 0.5, 0.5], ["Al", "8j", 0.0673, 0.2091, 0.5]], "relaxed_in": "r²SCAN", "starting_structure": "a calculated one from the Alexandria database"}, "values": {"mean_charges_e": {"Hf": 1.43, "Co": -3.13, "Pd": -1.49, "Al": 0.98}, "charges_of_unlike_sites_e": {"Al1": 1.61, "Al2": 0.83}, "mean_basin_volumes_Å3": {"Hf": 14.6, "Co": 23.1, "Pd": 22.7, "Al": 10.6}}, "ground_state": {"method": "r²SCAN", "program": "our DFT code", "energy_above_hull_meV_per_atom": 82, "magnetic_order": "none"}, "run_times": {"this_property": ["Our DFT code, r²SCAN single point with Bader charges (20 atoms, 288 k-points): 45 s on 16 vCPUs (Intel Xeon)."]}}